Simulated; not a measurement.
{"formula": "CsHg", "space_group": "P-1", "property": "surface energy and work function", "of": {"face": "(0 1 0)", "termination": "Hg, with Cs at 0.78 Å beneath it as cut"}, "method": {"name": "r²SCAN on a slab", "program": "dft", "known_error": "In our r²SCAN tests, work functions were 0.2 eV too low on average and up to 0.7 (37 faces of 16 crystals), and five elements' mean surface energies within 21% of measurement; compounds' are untested."}, "notes": ["The surface stress is rough: in our test on one face of a metal, it went from 0.8 to 1.9 N/m with the mesh and the thickness.", "The cut breaks 14.7 Cs–Hg (3.94 to 4.63 Å), 3.7 Cs–Cs (4.36 Å) and 3.7 Hg–Hg (3.03 Å) bonds per nm², for the two new faces together.", "The slab is bare and stoichiometric. A learned potential (PET-OMat) chose its cut and starting positions, from which r²SCAN relaxed it, with its middle held. A reconstruction may have been missed, and no other thickness was tried.", "The values leave out spin–orbit coupling."], "caution": "Some of these results are doubtful; see the notes after them.", "values": {"surface_energy_J_per_m2": 0.22, "work_function_eV": 2.08, "tensile_surface_stress_averaged_over_directions_N_per_m": 0.1, "outer_atoms_move_out_from_slab_middle_A": {"Hg": -0.35}}, "structure": {"cell": {"a": 7.294, "b": 7.6, "c": 7.683, "alpha": 107.99, "beta": 103.9, "gamma": 91.89}, "sites": [["Cs", "2i", 0.1894, 0.2862, 0.1375], ["Cs", "2i", 0.2573, 0.8401, 0.5538], ["Hg", "2i", 0.3128, 0.3953, 0.7139], ["Hg", "2i", 0.3632, 0.743, 0.0545]], "relaxed_in": "r²SCAN", "starting_structure": "a calculated one from the Materials Project", "slab": {"atoms": 16, "thickness_A": 14.4, "surface_cell": {"a": 7.29, "b": 7.68, "gamma": 76.1}}}, "ground_state": {"method": "r²SCAN", "program": "dft", "energy_above_hull_meV_per_atom": 0, "magnetic_order": "none"}, "notes_on_the_results": {"notes": ["The atoms of so soft a crystal can stay where the learned potential left them, with forces under the limit, so the outer atoms' moves are unsure.", "Another cut of this face gives 0.13 J/m²."]}, "run_times": {"this_property": ["The learned potential PET-OMat, first guess at the structure, which DFT may not use (8 atoms): 10 s on 4 vCPUs (AMD EPYC).", "The learned potential PET-OMat, screening and relaxations of candidate slabs, 3 runs (at most 112 atoms): from 36 s (1 face) to 2.4 min (15 faces) on 16 vCPUs (Intel Xeon), summing to 3.6 min.", "r²SCAN relaxation in a fixed cell, 6 runs (16 atoms, 25 k-points, cell with vacuum): from 33 s (5 steps) to 58 s (9 steps) on 16 vCPUs (AMD EPYC), summing to 4.0 min.", "r²SCAN single point, 9 runs: from 33 s to 45 s (both of those: 16 atoms, 64 k-points, cell with vacuum) on 16 vCPUs (AMD EPYC), summing to 5.9 min.", "Together these used 3.6 vCPU-hours.", "These runs were for 6 cuts of its faces together."]}}